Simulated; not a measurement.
{"formula": "CaAgSbTe3", "space_group": "P2_1/m", "property": "effective masses", "method": {"name": "r²SCAN+rVV10 without spin–orbit coupling or phonons, as the bare bands' conductivity masses, averaged over each edge's carriers at 300 K", "program": "The DFT code and BoltzTraP2 26.3.1", "known_error": "In our tests against HSE06 with spin–orbit coupling, r²SCAN's mean masses were 8% off for the electrons of 12 semiconductors and 13% off for the holes of nine, which were mostly too light."}, "notes": ["A carrier's mass is the harmonic mean over directions.", "The distance to the next band is the least at one k-point, among the states within 0.1 eV of the edge.", "Spin–orbit coupling on its heavy atoms can change the masses markedly.", "Coordinates of k are in the reciprocal axes of the conventional cell.", "The remaining notes are on the crystal's structure and ground state.", "r²SCAN+rVV10 puts Cu's and Ag's filled d levels too high, so such a compound's gap is typically 0.6 to 1.1 eV too narrow, and can close.", "With spin–orbit coupling a gap in r²SCAN+rVV10 is usually too narrow, so it needn't be nearer the real one than the gap without."], "caution": "Some of these results are doubtful; see the notes after them.", "structure": {"cell": {"a": 8.771, "b": 4.334, "c": 9.632, "beta": 102}, "sites": [["Ag", "2e", 0.0758, 0.25, 0.0797], ["Ca", "2e", 0.1802, 0.25, 0.7575], ["Sb", "2e", 0.6698, 0.25, 0.6532], ["Te", "2e", 0.0972, 0.25, 0.3831], ["Te", "2e", 0.5792, 0.25, 0.3379], ["Te", "2e", 0.7372, 0.25, 0.9901]], "relaxed_in": "r²SCAN+rVV10", "starting_structure": "a calculated one from the Alexandria database"}, "values": {"electron_mass_mₑ": 0.28, "electron_masses_by_direction_mₑ": {"along b": 0.14, "at 3° from a": 0.34, "at 3° from the normal to the ab plane": 3.3}, "electron_density_of_states_mass_mₑ": 0.63, "effective_density_of_conduction_states_at_300_K_per_cm3": 1.3e+19, "conduction_bottom_at": "near k = (0.5, 0, −0.17)", "distance_to_the_next_conduction_band_eV": 0.13, "hole_mass_mₑ": 0.88, "hole_masses_by_direction_mₑ": {"along b": 0.34, "along a": 2.7, "normal to the ab plane": 12}, "hole_density_of_states_mass_mₑ": 2.3, "effective_density_of_valence_states_at_300_K_per_cm3": 8.7e+19, "valence_top_at": "Γ", "distance_to_the_next_valence_band_eV": 0.03}, "ground_state": {"method": "r²SCAN+rVV10", "program": "dft", "energy_above_hull_meV_per_atom": 73, "magnetic_order": "none"}, "notes_on_the_results": {"notes": ["With spin–orbit coupling the valence top is at the zone-boundary point k = (0, 0, 0.5), so the holes' masses may differ from these."]}, "run_times": {"this_property": ["r²SCAN+rVV10 single point with band energies, 6 runs (12 atoms, 72 k-points): from 11 s (bands at 48 k-points) to 32 s (bands at 232 k-points) on 16 vCPUs (AMD EPYC), summing to 2.2 min.", "r²SCAN+rVV10 single point with band energies (12 atoms, 72 k-points, bands at 1 k-point): 22 s on 4 vCPUs (AMD EPYC).", "BoltzTraP2, band interpolation and Boltzmann transport (12 atoms, 6 bands, 764 irreducible k-points): 21 s on 4 vCPUs (AMD EPYC).", "Together these used 39 vCPU-minutes."]}}